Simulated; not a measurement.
{"property": "adsorption energy", "adsorbate": "OH", "adsorbate_name": "hydroxyl radical", "adsorbate_formula": "HO", "surface": "bare IrO₂(110)", "series": ["Adsorption of OHx on bare IrO₂(110), changing the number of H", "Adsorption of the radicals CH3, NH2, OH and F on bare IrO₂(110), changing the element", "Adsorption of OH on the bare (110) faces of rutile oxides, changing the metal"], "definition": "The energy of the slab with one adsorbate, less those of the relaxed clean slab and the free adsorbate, so that a negative one means binding. It has no zero-point, thermal or spin–orbit term.", "method": "Plane-wave PAW DFT, with a dipole correction and Gaussian smearing of 0.2 eV, extrapolated to none. r²SCAN+rVV10 relaxed the slabs at a cutoff of 570 eV with a shifted 2×2 mesh, and their energies are single points with a Γ-centred 3×3 mesh. rev-vdW-DF2, vdW-DF2 and RPBE each relaxed the lowest structure and its references again, with no search of its own (so a looser form may be lower in it) and with the slab scaled to its own lattice, at 510 eV (570 for vdW-DF2). The free adsorbate is in a box, at Γ with 0.01 eV of smearing. The DFT code's cutoffs are the middle of a smooth edge, and its single points have its search for lower electronic states. The slab's runs have no spin, and that with the adsorbate was tested for a magnetic state.", "slab": "The slab was cut from the bulk crystal, with 3 trilayers. The lowest is held at the bulk's places. Its cell has 72 O and 36 Ir, and one adsorbate on one side, which is 0.83 per nm².", "search": "The learned potential PET-MAD with D3 and another learned potential proposed poses from 208 starts and 24 further moves. DFT took a few steps in 6 trials, and went on to relax 5. The search was for the whole molecule, and didn't look for its reactions, whose products may lie much lower. Starts were put in contact, so a barrier may lie between the gas and a structure here.", "known_errors": "Against 5 measured energies of small molecules on RuO₂, IrO₂ and TiN, r²SCAN+rVV10 failed our check. It missed them by 0.47 eV on average (41% of their mean), mostly binding too strongly. The other methods' errors in the energies were 31% in rev-vdW-DF2, 17% in vdW-DF2 and 36% in RPBE. Against the RPA on its own structures, on Cu, Ru, Mo and TiN, r²SCAN+rVV10 bound molecules more strongly by 0.42 eV on average (44%, in 38 cases), and atoms and radicals by 0.45 eV (12%, in 17). rev-vdW-DF2 did so by 21% and 13%. In 70 random cases, two searches that were at least as thorough as this one differed by over 0.05 eV in five (by up to 1.2 eV, or about 50%), and in a sixth only one of them found a minimum with the molecule whole. So a lower structure is missed in a few per cent or more. In 25 cases, 1.3 to 2 times the area moved the energy by 0.02 eV on average (1%), and 0.19 at most. On ten metallic faces two more held layers moved CO's and O's energies by 0.06 eV on average (2%), and by 0.13 at most.", "notes": ["This thin slab shears by about 0.2 Å across its rows, which a thick one may not."], "doubts": ["Some of these results are doubtful; see the notes after them."], "adsorption_energy_eV": {"r²SCAN+rVV10": -3.47, "rev-vdW-DF2": -3.57, "vdW-DF2": -3.06, "RPBE": -2.99}, "agreement": "The 4 functionals agree on the sign. They span 0.58 eV, or 17% of r²SCAN+rVV10's value.", "in_r²SCAN+rVV10": {"geometry": {"about": "A bond here is a distance within 0.4 Å of the sum of two covalent radii, or 0.3 Å with H.", "binding": "Its O is bonded to 1 Ir of the surface. It donates 1 hydrogen bond.", "bonds_to_the_surface": {"adsorbate O to surface Ir (which had 5 O among its neighbours)": {"ang": [1.92], "bond_index_ICOBI": [0.67]}}, "hydrogen_bonds_ang": [{"adsorbate O–H···O": 2.26}], "height_of_its_lowest_O_over_the_outermost_O_ang": 0.76, "its_most_changed_bonds_free_and_adsorbed_ang": {"O–H": [[0.973, 0.972]]}, "largest_move_in_the_slab_but_for_H_ang": {"O": 0.13}, "shortest_distance_to_its_periodic_images_ang": 10.88}, "parts_of_the_energy_eV": {"straining_the_slab": 0.22, "straining_the_adsorbate": 0.0, "joining_the_two_in_those_shapes": -3.69}, "rVV10's_term_within_the_whole_eV": -0.13, "bader_charges_e": {"net_on_the_adsorbate's_atoms": -0.4, "at_its_closest_bonds_before_and_after": {"adsorbate O": [-0.56, -0.99], "surface Ir (which had 5 O among its neighbours)": [1.64, 1.9]}}, "dipole_of_the_free_adsorbate_debye": 1.64, "work_function_clean_and_covered_eV": [6.08, 6.32], "d_band_centre_of_the_clean_site_from_the_fermi_level_eV": {"Ir": -1.92}, "moments_muB": {"free_adsorbate": 1.0, "clean_slab": 0.0, "slab_with_the_adsorbate": 0.0, "of_which_on_the_adsorbate_by_hirshfeld": 0.0}, "vibrations": {"about": "Harmonic and unscaled. The slab is fixed. Modes against the surface are rough, and those under 100 cm⁻¹ aren't listed.", "free_per_cm": [3716], "adsorbed_per_cm": [3645, 1028, 612, 277, 187, 163], "change_of_zero_point_energy_on_adsorption_eV": 0.14}, "other_relaxed_structures": [{"binding": "Its O is bonded to 2 Ir of the surface. Within the slab 2 Ir–O bonds opened and 1 Ir–O bond formed.", "closest_bonds": ["adsorbate O to surface Ir (which had 6 O among its neighbours), 2.07 Å", "adsorbate O to surface Ir (which had 6 O among its neighbours), 2.07 Å"], "energy_from_the_same_zero_eV": -3.24}], "structure": {"about": "In Å, from the slab's nearest atom, with z along the outward normal.", "cell_ang": [[11.395, 0.0, 0.0], [-4.374, 10.522, 0.0], [0.0, 0.0, 26.0]], "adsorbate": ["O -0.07 -0.12 1.92", "H -0.62 -0.89 2.15"], "nearest_atoms_of_the_slab": ["Ir 0.00 0.00 0.00", "O -1.73 -2.59 1.15", "O -1.98 -0.12 -0.09", "O 0.65 -1.88 -0.09", "O 1.98 0.14 0.02", "O -0.63 1.88 0.02", "Ir -3.07 -1.75 -0.01", "Ir -0.44 -3.50 -0.01", "O 1.78 2.67 1.15", "Ir 2.63 -1.74 -0.10", "Ir -2.62 1.75 -0.10", "O -4.36 -0.85 1.15"]}}, "as_the_other_functionals_relaxed_it": {"rev-vdW-DF2": {"lattice_longer_by_percent": 0.6, "bond_from_its_O_to_Ir_ang": 1.93}, "vdW-DF2": {"lattice_longer_by_percent": 3.3, "binding": "Its O is bonded to 1 Ir of the surface.", "bond_from_its_O_to_Ir_ang": 1.97}, "RPBE": {"lattice_longer_by_percent": 1.7, "binding": "Its O is bonded to 1 Ir of the surface.", "bond_from_its_O_to_Ir_ang": 1.95}}, "orbital_levels_from_the_vacuum_eV": {"about": "An empty level within 1.2 eV of the vacuum is left out.", "r²SCAN+rVV10": {"free_adsorbate": {"highest_filled": -7.69, "lowest_empty": -5.34}}}, "notes_on_the_results": {"doubts": ["In r²SCAN+rVV10, the DFT code gave the warning unconfirmed_nonmagnetic_state for the slab with the adsorbate."]}, "runs_below": "They are those on the slab with its adsorbate, and any that ran out of memory. The references' had like inputs, and are left out with their warnings. The first steps were stopped after six on purpose, which the DFT code can call a failure.", "run_times": ["relaxations with a learned potential, and not DFT (110 atoms): 24 s on one shared H100.", "search for poses with the learned potential PET-MAD-S 1.6.0 and D3 (110 atoms): 549 s on 16 vCPUs (Intel Xeon).", "r²SCAN+rVV10 first steps from several poses in the DFT code, 2 runs (110 atoms): 855 to 1,491 s each on 8 vCPUs (Intel Xeon).", "r²SCAN+rVV10 relaxation, 3 runs (110 atoms): 263 to 493 s each on 8 vCPUs (AMD EPYC).", "r²SCAN+rVV10 forces at displaced structures, for vibrations, in the DFT code (110 atoms): 1,096 s on 8 vCPUs (AMD EPYC).", "r²SCAN+rVV10 single point (110 atoms): 6,200 s on 16 vCPUs (Intel Xeon).", "r²SCAN+rVV10 single point (110 atoms): 1,081 s on 8 vCPUs (Intel Xeon).", "run in the DFT code that needed more memory: 406 s on 8 vCPUs (AMD EPYC).", "rev-vdW-DF2 relaxation (110 atoms): 151 s on 8 vCPUs (AMD EPYC).", "rev-vdW-DF2 single point (110 atoms): 198 s on 8 vCPUs (Intel Xeon).", "vdW-DF2 relaxation (110 atoms): 161 s on 8 vCPUs (AMD EPYC).", "vdW-DF2 single point (110 atoms): 77 s on 16 vCPUs (AMD EPYC).", "RPBE relaxation (110 atoms): 348 s on 8 vCPUs (Intel Xeon).", "RPBE single point (110 atoms): 207 s on 8 vCPUs (Intel Xeon)."]}